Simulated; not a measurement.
{"formula": "NiPd4Pt", "space_group": "C2/m", "property": "magnetic moments under pressure", "method": {"name": "r²SCAN, from cells of slightly less and more volume with the shape and atoms relaxed, at 0 K", "program": "dft", "known_error": "In our tests of r²SCAN on three strongly magnetic metals, the net moment's fall with pressure was within 12% of the measured one in two of them, but three times too small in YFe₂, and in 29 crystals whose d ln m/d ln V was 1 or more, another meta-GGA found no magnetic order in half, and typically differed by a factor of two in the rest."}, "notes": ["The values leave out spin–orbit coupling.", "The remaining notes are on the crystal's structure and ground state.", "r²SCAN can give a metal moments that are too large, or that the real one lacks, and can choose the wrong order."], "structure": {"cell": {"a": 14.082, "b": 2.753, "c": 4.733, "beta": 108.73}, "sites": [["Ni", "2a", 0, 0, 0], ["Pd", "4i", 0.1661, 0, 0.5014], ["Pd", "4i", 0.3392, 0, -0.002], ["Pt", "2d", 0, 0.5, 0.5]], "relaxed_in": "r²SCAN", "starting_structure": "a calculated one from the Alexandria database"}, "values": {"log_moment_slope_with_log_volume": 0.88, "hydrostatic_bulk_modulus_GPa": 192}, "ground_state": {"method": "r²SCAN", "program": "dft", "energy_above_hull_meV_per_atom": 19, "magnetic_order": "ferromagnetic"}, "notes_on_the_results": {"notes": ["With 2% less and more volume (steps of 0.02 in ln V), and the shape and atoms relaxed, in the same magnetic order, the pressure changes by +4.04 and −3.63 GPa, which is a bulk modulus of 192 GPa. Each 1% of volume changes a by 0.32%, b by 0.34% and c by 0.35%, and the angles too.", "The integral of the spin density's size, which is 0.53 μB per atom, changes by −1.84% when squeezed and by +1.68% when stretched, so d ln m/d ln V is 0.88. The net moment changes by −0.052 and +0.047 μB per formula unit."]}, "run_times": {"this_property": ["r²SCAN relaxation in a fixed cell, 7 runs (6 atoms, 972 k-points, spin-polarised): from 21 s (2 steps) to 66 s (3 steps) on 16 vCPUs, summing to 4.4 min."]}}